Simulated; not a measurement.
{"material": "amorphous Si₈₄Na₁₆ oxide", "nominal_atomic_percent": {"Na": 5.8, "O": 63.77, "Si": 30.43}, "how_its_cells_were_made": "The learned potential PET-MAD-S 1.6 cooled 6 melts of about 102 atoms (starting temperature 4300 to 4500 K) at 94 to 98 K/ps, with its pressure corrected to DFT's, to 45% of their starting temperature, and then to 300 K in a few ps. VASP, in r²SCAN+rVV10 without spin, then relaxed each glass's atoms and volume at 0 K. Springs kept the hot anions from pairing. So fast a quench leaves more disorder than a real glass has, and the composition may really crystallise or unmix.", "cell": "Number 4 of 6. One cell's values scatter about the glass's.", "atoms_in_the_cell": {"Na": 6, "O": 65, "Si": 31}, "structure": {"method": "A learned potential's quench, last relaxed in r²SCAN+rVV10 by our DFT code.", "cubic_cell_side_angstrom": 11.573, "positions_angstrom": {"Na": [[6.68, 7.28, 2.19], [7.31, 6.65, 5.35], [7.6, 5.1, 8.69], [10.23, 6.25, 2.78], [6.29, 6.3, 11.09], [6.07, 9.28, 9.96]], "O": [[8.85, 4.27, 1.67], [0.79, 0.72, 1.76], [1.15, 9.51, 9.46], [3.12, 6.57, 3.72], [8.48, 1.64, 1.77], [4.38, 6.69, 6.9], [1.77, 0.18, 10.45], [7.96, 11.02, 3.17], [7.78, 4.69, 10.76], [10.06, 3.36, 6.33], [10.7, 11.11, 9.51], [9.14, 2.34, 9.79], [10.41, 4.22, 11.03], [0.04, 5.32, 6.91], [8.4, 10.78, 0.63], [7.17, 2.52, 8.08], [1.84, 7.07, 6.64], [4.87, 4.7, 5.11], [1.04, 2.83, 6.48], [10.82, 2.71, 2.16], [2.71, 7.5, 9.87], [9.75, 8.76, 11.36], [8.35, 0.29, 8.49], [5.69, 7.46, 4.1], [9.3, 9.27, 4.76], [6.21, 0.49, 1.27], [9.58, 7.08, 9.34], [10.53, 10.62, 2.76], [5.91, 2.39, 5.69], [0.52, 6.58, 4.45], [3.9, 8.8, 2.64], [2.21, 5.48, 11.41], [5.42, 2.93, 0.53], [8.54, 7.99, 7.0], [1.37, 9.77, 2.53], [3.24, 8.96, 7.75], [5.4, 3.08, 3.13], [9.96, 10.22, 7.14], [0.23, 7.12, 10.82], [3.42, 2.49, 5.02], [2.21, 8.0, 0.79], [8.79, 8.71, 2.25], [8.91, 3.04, 4.01], [3.56, 4.29, 1.82], [3.72, 10.02, 9.98], [4.31, 0.83, 11.0], [1.5, 3.13, 0.87], [9.54, 6.35, 0.42], [3.03, 4.37, 6.9], [7.71, 4.25, 6.14], [11.33, 3.29, 8.72], [1.81, 4.38, 4.52], [0.12, 10.32, 0.28], [8.48, 9.46, 9.15], [5.96, 5.33, 1.56], [6.92, 7.28, 8.98], [3.56, 8.59, 5.23], [7.07, 8.44, 0.24], [6.77, 1.32, 10.4], [1.21, 5.42, 2.23], [9.41, 5.58, 4.75], [11.28, 1.83, 11.14], [11.01, 7.94, 6.34], [3.16, 10.53, 0.85], [5.6, 4.4, 7.55]], "Si": [[3.25, 7.84, 6.6], [10.2, 7.3, 10.84], [2.32, 3.46, 5.73], [11.4, 3.71, 7.14], [7.84, 1.62, 9.24], [4.18, 7.82, 3.92], [8.42, 9.13, 0.65], [9.42, 10.67, 8.6], [9.16, 9.92, 3.28], [0.29, 2.1, 1.08], [5.69, 1.44, 0.04], [1.74, 5.77, 3.72], [4.44, 5.11, 6.64], [9.01, 4.81, 0.12], [0.39, 6.67, 6.09], [9.24, 2.9, 2.44], [2.14, 4.56, 1.17], [4.89, 3.12, 4.63], [10.59, 2.91, 10.12], [2.68, 9.24, 1.71], [0.28, 10.76, 1.84], [0.48, 10.73, 10.33], [9.1, 4.13, 5.24], [6.59, 3.3, 6.83], [1.8, 7.02, 11.14], [3.23, 11.23, 10.98], [2.67, 8.99, 9.24], [9.71, 8.86, 6.27], [8.31, 7.9, 8.65], [5.17, 4.01, 1.75], [7.74, 0.21, 1.73]]}}, "density": {"method": "The volume that VASP's r²SCAN+rVV10 gave after the learned potential's quench.", "known_error": "It was 4% from the measured density (root mean square) in 45 oxide glasses and dense films.", "g_per_cm3": 2.19}, "thermal_conductivity": {"method": "Calculated by the harmonic theory of Allen and Feldman, in r²SCAN+rVV10 without spin, by our plane-wave PAW DFT code. That relaxed the cell's atoms again at its volume, to 0.003 eV/Å, and found its force constants by perturbation theory, at 500 eV and Γ. They were interpolated to 4×4×4 wavevectors, with the long-ranged forces of the Born charges. A mode's diffusivity sums its couplings to the others by the heat flux, and we gave that sum's delta function a Gaussian's standard deviation of 1.4 meV, which is four spacings of the lower half of the modes. The modes have Bose–Einstein statistics, and the structure is frozen at every temperature. Anharmonicity, the long free paths of sound waves, any electrons' heat and a film's interfaces are left out.", "known_error": "It usually reads low, and it failed its check on films. For about 55 bulk oxide glasses at room temperature, it gave a median 0.8 of the measured value, and 0.65 to 1.1 for eight in ten. About a quarter of those were measured as diffusivities, which we multiplied by our own heat capacities. For 19 oxide and nitride films the median was 0.8 too, but that range was 0.5 to 1.6, and it predicted the changes between one laboratory's films no better than assuming none. In–Zn and In–Ga–Zn oxides read 0.45 to 0.75, and no oxide of Hf or Zr could be checked. Other temperatures are nearly unchecked, and the cold values can be much lower still, as Si₃N₄'s was at 100 K.", "at_300_k_w_per_m_k": 0.862, "along_x_y_and_z_at_300_k_w_per_m_k": [0.821, 0.8, 0.965], "by_temperature_w_per_m_k": {"100 K": 0.448, "150 K": 0.611, "200 K": 0.722, "250 K": 0.802, "300 K": 0.862, "400 K": 0.945, "500 K": 0.997, "600 K": 1.03}}, "dielectric_response": {"method": "Perturbation theory in r²SCAN+rVV10 by our DFT code, on a shifted 2×2×2 mesh, with the ions' part from the harmonic modes at Γ. One soft mode can dominate that part in a cell.", "known_error": "These weren't themselves checked against measurements. In 356 oxide cells both constants were a median 2% above those of a method in VASP, whose static constant erred by about 25% against measured oxides. That one was 1.6 to 1.8 times too high for five of nine films with much La or Zr, and only 0.4 to 0.6 of the four highest measured constants, those of Nb₂O₅, SrTa₂O₆, LaLuO₃ and a bismuth borate.", "electronic_dielectric_constant": 2.11, "static_dielectric_constant": 4.24, "mean_born_charges_e": {"Na": 1.06, "O": -1.59, "Si": 3.12}}, "run_times": ["r²SCAN+rVV10 relaxation, perturbation theory with a field and Allen–Feldman sums in our DFT code (102 atoms): 444 s on 16 vCPUs (AMD EPYC)."]}